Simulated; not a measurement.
{"formula": "CaGeO3", "space_group": "Pnma", "property": "relaxed structure and ground state", "method": {"name": "r²SCAN", "program": "VASP 6.6.1", "in_general": "The crystal is relaxed with density functional theory in VASP, a plane-wave PAW code, using r²SCAN, a meta-GGA functional, with spin. DFT starts from a learned potential's guess (PET-MAD or PET-OMat) where that lies near the starting structure, and from the starting structure too where the guess goes far. A few collinear magnetic orders are tried wherever a moment survives, and the relaxation keeps the starting symmetry unless such an order lowers it. All this is at 0 K, for perfectly ordered crystals, without zero-point energy, spin–orbit coupling, a Hubbard U or long-range dispersion forces. VASP gives the energies, forces and stresses, and our own optimiser moves the atoms and the cell, with the stress corrected for the finite cutoff."}, "values": {"volume_Å3_per_atom": 10.39, "density_g_per_cm3": 5.14, "formation_energy_eV_per_atom": -2.469, "cohesive_energy_eV_per_atom": 5.34, "band_gap_eV": 2.84, "least_direct_gap_eV": 2.93, "magnetic_order": "none"}, "structure": {"cell": {"a": 5.293, "b": 7.455, "c": 5.266}, "sites": [["Ca", "4c", 0.0361, 0.25, 0.4928], ["Ge", "4a", 0, 0, 0], ["O", "4c", 0.4872, 0.25, 0.5693], ["O", "8d", 0.2134, 0.5359, 0.7124]], "relaxed_in": "r²SCAN", "starting_structure": "a calculated one from the Materials Project", "before_relaxation": {"space_group": "Pnma", "cell": {"a": 5.374, "b": 7.553, "c": 5.332}, "sites": [["Ca", "4c", 0.0399, 0.25, 0.4917], ["Ge", "4a", 0, 0, 0], ["O", "4c", 0.484, 0.25, 0.5737], ["O", "8d", 0.2121, 0.5384, 0.7104]]}}, "notes_on_the_results": {"notes": ["Relaxed CaGeO₃: space group Pnma, 20 atoms in the primitive cell, 10.39 Å³ per atom, 5.14 g/cm³", "Neighbours: Ca has 10 O (8 at 2.32 to 2.60 and 2 at 2.93 to 2.97 Å) [2 more O at 3.14 Å]. Ge has 6 O (4 at 1.90 and 2 at 1.91 Å) [GeO₆ octahedron]. O1 has 2 Ge at 1.90 Å (157° apart) and 4 Ca (2 at 2.32 to 2.42 and 2 at 2.93 to 2.97 Å). O2 has 2 Ge at 1.90 and 1.91 Å (157° apart) and 3 Ca (1 at 2.34, 1 at 2.55 and 1 at 2.60 Å). The shortest Ca–Ge distance is 3.08 Å, Ca–Ca 3.68 Å and Ge–Ge 3.73 Å.", "Formation energy: −2.469 eV per atom, from fcc Ca (space group Fm-3m), Ge (space group Fd-3m) and O₂ molecules.", "Magnetism: no moments survive from a start with parallel spins.", "Band gap (r²SCAN): 2.84 eV, indirect, from the zone-boundary point k = (0.5, 0, 0.5) to Γ. The least direct gap is 2.93 eV, at Γ. Here k is in the reciprocal axes of the conventional cell."]}, "run_times": {"this_calculation": ["VASP, r²SCAN single point, 2 runs (20 atoms): 6.6 min (24 k-points, spin-polarised, light settings) and 7.3 min (96 k-points) on 4 vCPUs (AMD EPYC).", "The learned potential PET-OMat, finite-difference Hessian to precondition DFT's relaxation (20 atoms): 8 s on 4 vCPUs (Intel Xeon).", "VASP, r²SCAN relaxation (20 atoms, 24 k-points, 2 steps): 2.1 min on 16 vCPUs (AMD EPYC).", "VASP, r²SCAN single point with band energies (20 atoms, 54 k-points, bands at 96 k-points): 5.1 min on 16 vCPUs (AMD EPYC).", "Together these used 2.9 vCPU-hours."]}}